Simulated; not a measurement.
{"formula": "Cr5(PO4)4", "space_group": "P-1", "property": "magnetic ordering temperature, exchange couplings and magnons", "method": {"name": "r²SCAN+U (U = 1 eV on Cr) fit to collinear orders' energies, with a classical Monte Carlo", "program": "The DFT code and UppASD 6.0.2", "known_error": "On oxides and fluorides with a U it was mostly too low, and came within a quarter of the measured ordering temperature for 7 of 9 in our first test but only 1 of 11 in a second, where it gave 0.1 to 2 times the measured one, and it was far too high for a ferromagnetic iodide."}, "notes": ["These values belong to the calculated collinear order, which may well not be the real one, and another order would have others.", "The couplings are from the energies of collinear orders, with the relaxed crystal held. 69 runs were made, in cells of up to 50 atoms. The k-meshes have 18 to 45 points. The order's distortion, which is averaged out of the structure, is left out of these runs too. It lowers the calculated order, so the model can understate that order's stability and its ordering temperature.", "The model leaves out anisotropy, which can hold a collinear order against a small gain.", "The Curie–Weiss temperature is much rougher than an ordering temperature, and can have the wrong sign where couplings compete.", "A coupling's neighbours are the number of such pairs that an atom of its first site has, on average.", "With a U the couplings and magnons may still be too strong. Classical spins order too low, which can hide that in the temperature.", "An element's sites are numbered as they come in the structure.", "The remaining notes are on the crystal's structure and ground state.", "In our tests on oxides, the gap in r²SCAN with a U missed measured ones by 0.5 eV on average, and was about as often too wide as too narrow.", "r²SCAN+U can choose the wrong magnetic order, or give one to a crystal that really has none."], "caution": "Some of these results are doubtful; see the notes after them.", "values": {"curie_temperature_K": null, "mean_field_temperature_K": null, "curie_weiss_temperature_K": -36, "model_keeps_the_order": false, "magnon_bandwidth_meV": null, "mean_spins_with_what_they_induce_μB": {"Cr1": 4.0, "Cr2": 3.0, "Cr3": 4.0}, "chief_couplings": [{"pair": "Cr2–Cr3", "distance_Å": 3.07, "neighbours": 1, "spins": "opposed", "J_meV": -7.9}, {"pair": "Cr2–Cr3", "distance_Å": 3.18, "neighbours": 1, "spins": "opposed", "J_meV": -1.54}, {"pair": "Cr2–Cr3", "distance_Å": 4.47, "neighbours": 1, "spins": "parallel", "J_meV": -0.44}, {"pair": "Cr2–Cr3", "distance_Å": 5.13, "neighbours": 1, "spins": "parallel", "J_meV": 0.71}, {"pair": "Cr2–Cr3", "distance_Å": 5.47, "neighbours": 1, "spins": "parallel", "J_meV": -0.06}, {"pair": "Cr2–Cr3", "distance_Å": 5.77, "neighbours": 1, "spins": "parallel", "J_meV": 0.24}, {"pair": "Cr2–Cr3", "distance_Å": 6.18, "neighbours": 1, "spins": "parallel", "J_meV": 0.42}, {"pair": "Cr2–Cr3", "distance_Å": 6.47, "neighbours": 1, "spins": "opposed", "J_meV": 0.89}, {"pair": "Cr1–Cr2", "distance_Å": 3.28, "neighbours": 2, "spins": "half opposed", "J_meV": -2.3}, {"pair": "Cr1–Cr2", "distance_Å": 5.59, "neighbours": 2, "spins": "half opposed", "J_meV": -0.13}, {"pair": "Cr1–Cr2", "distance_Å": 5.73, "neighbours": 2, "spins": "half opposed", "J_meV": 0.25}, {"pair": "Cr1–Cr2", "distance_Å": 5.77, "neighbours": 2, "spins": "half opposed", "J_meV": 1.36}, {"pair": "Cr1–Cr2", "distance_Å": 6.47, "neighbours": 2, "spins": "half opposed", "J_meV": -0.07}, {"pair": "Cr3–Cr3", "distance_Å": 3.57, "neighbours": 1, "spins": "opposed", "J_meV": -3.71}, {"pair": "Cr3–Cr3", "distance_Å": 4.92, "neighbours": 1, "spins": "opposed", "J_meV": -1.08}, {"pair": "Cr3–Cr3", "distance_Å": 5.11, "neighbours": 2, "spins": "parallel", "J_meV": 0.1}, {"pair": "Cr3–Cr3", "distance_Å": 5.53, "neighbours": 1, "spins": "opposed", "J_meV": 0.45}, {"pair": "Cr1–Cr3", "distance_Å": 4.49, "neighbours": 2, "spins": "half opposed", "J_meV": -0.52}, {"pair": "Cr1–Cr3", "distance_Å": 5.55, "neighbours": 2, "spins": "half opposed", "J_meV": -0.03}, {"pair": "Cr1–Cr3", "distance_Å": 5.62, "neighbours": 2, "spins": "half opposed", "J_meV": -0.57}, {"pair": "Cr1–Cr3", "distance_Å": 5.62, "neighbours": 2, "spins": "half opposed", "J_meV": 0.14}, {"pair": "Cr1–Cr3", "distance_Å": 5.8, "neighbours": 2, "spins": "half opposed", "J_meV": 0.04}, {"pair": "Cr1–Cr3", "distance_Å": 5.91, "neighbours": 2, "spins": "half opposed", "J_meV": 0.13}, {"pair": "Cr2–Cr2", "distance_Å": 4.6, "neighbours": 1, "spins": "opposed", "J_meV": -0.08}, {"pair": "Cr2–Cr2", "distance_Å": 4.6, "neighbours": 1, "spins": "opposed", "J_meV": 0.06}, {"pair": "Cr2–Cr2", "distance_Å": 5.32, "neighbours": 1, "spins": "opposed", "J_meV": -0.71}, {"pair": "Cr2–Cr2", "distance_Å": 6.56, "neighbours": 1, "spins": "opposed", "J_meV": -0.03}, {"pair": "Cr1–Cr1", "distance_Å": 5.11, "neighbours": 2, "spins": "parallel", "J_meV": -0.07}]}, "structure": {"cell": {"a": 5.111, "b": 7.924, "c": 8.124, "alpha": 112.59, "beta": 92, "gamma": 98.46}, "sites": [["Cr", "1a", 0, 0, 0], ["Cr", "2i", 0.1127, 0.2556, 0.7659], ["Cr", "2i", 0.3711, 0.5874, 0.3476], ["P", "2i", 0.1296, 0.1941, 0.4193], ["P", "2i", 0.3606, 0.6939, 0.9711], ["O", "2i", 0.044, 0.0039, 0.2635], ["O", "2i", 0.0941, 0.7487, 0.4552], ["O", "2i", 0.1971, 0.6556, 0.1137], ["O", "2i", 0.2656, 0.8358, 0.9149], ["O", "2i", 0.2354, 0.3363, 0.3482], ["O", "2i", 0.3356, 0.1759, 0.5579], ["O", "2i", 0.3248, 0.504, 0.8024], ["O", "2i", 0.3419, 0.2519, 0.9611]], "relaxed_in": "r²SCAN+U (U = 1 eV on Cr)", "starting_structure": "a calculated one from the Materials Project"}, "ground_state": {"method": "r²SCAN+U", "program": "dft", "energy_above_hull_meV_per_atom": 45, "magnetic_order": "ferrimagnetic", "kind_of_order_is_decided_in_this_method": false}, "notes_on_the_results": {"notes": ["They are fitted to E = −Σ J e·e over pairs of unit vectors, so a positive J favours parallel spins. There are 37 couplings, out to 7.4 Å, which take in those of longer bonds. Of the couplings, 9 are too small to tell from none, and taken as none. The fit has no separate term for 4 bonds within that reach. The fit misses the energies by 0.01 meV per spin, where those energies span 11 meV per spin. One of the orders lies 0.77 meV per spin below the calculated order.", "All of one atom's couplings add up to: Cr1 −0.15, Cr2 +10.2, Cr3 +14.0 meV. In such a sum each counts as positive where it favours this order. In the model, parallel spins lie 9.6 meV per spin above this order, with the structure held.", "Cooled in UppASD, the model ends in a spiral or canted state, 1.1 meV per spin below this order. That gain is 18.0% of the cooled state's energy. In that state the Cr1–Cr2 pairs at 3.28 Å that are parallel in this order have a mean cosine of −0.60, and the Cr2–Cr3 pairs at 6.47 Å that are opposed in this order have a mean cosine of +0.96.", "In a classical Monte Carlo (UppASD) the cooled state orders at 14 K, against 53 K in mean field. Since that state isn't the collinear order that was calculated, neither of its temperatures is given as a value. In a ferrimagnet the Curie–Weiss temperature describes only the susceptibility far above the transition, and says little about the transition itself.", "With the same couplings, quantum spins that all had one S would have mean-field and Curie–Weiss temperatures (S + 1)/S times as large as these classical ones. But the model's moments differ in size, and if the real spins do too, no such factor holds.", "The remaining notes are on the crystal's structure and ground state.", "The magnetic order is undecided, since the lowest states are too close to rank with confidence.", "The gap depends on the order: in r²SCAN+U and on the same k-points, another state, with opposed spins and no net moment, has a gap that is 0.06 eV narrower.", "In its magnetic order, a distortion shifts atoms by up to 0.01 Å, which is averaged out in the structure that is given."]}, "run_times": {"this_property": ["r²SCAN+U single point, 69 runs (spin-polarised): from 13 s (25 atoms, 45 k-points) to 68 s (50 atoms, 3×3×3 k-mesh) on 16 vCPUs (AMD EPYC), summing to 32 min.", "UppASD, classical Heisenberg Monte Carlo temperature scan with the model's ground state (5 spins and 48 couplings per cell, supercells of some thousands of spins): 19 s on 16 vCPUs (Intel Xeon).", "Together these used 8.5 vCPU-hours."]}}